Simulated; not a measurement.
{"formula": "Ag7In4Ga", "space_group": "C2/m", "property": "plasma frequency and Fermi velocity", "method": {"name": "r²SCAN", "program": "The DFT code and BoltzTraP2 26.3.1", "known_error": "In our tests on 28 metals, its plasma frequencies missed the measured ones by 13% in the median and were mostly too high, most of all in the magnets Fe and FeSn, at 1.7 and 2.6 times the measured."}, "notes": ["BoltzTraP2 interpolated the bands from 5305 irreducible k-points. The sums over the Fermi surface are at 300 K, without spin–orbit coupling. The plasma frequency is Drude's, unscreened. All electrons are taken to have one mean free path λ, which isn't calculated. Correlations that make electrons heavier are left out."], "values": {"plasma_frequency_eV": 5.54, "rms_fermi_velocity_1e5_m_per_s": 9.88, "resistivity_times_mean_free_path_1e-16_ohm_m2": 16.8, "lowest_plasma_frequency_eV": 4.56, "highest_plasma_frequency_eV": 6.7, "resistivity_times_mean_free_path_along_best_axis_1e-16_ohm_m2": 12.6, "resistivity_times_mean_free_path_along_worst_axis_1e-16_ohm_m2": 22.2}, "structure": {"cell": {"a": 18.973, "b": 4.641, "c": 5.48, "beta": 102.28}, "sites": [["Ag", "2a", 0, 0, 0], ["Ag", "4i", 0.2152, 0, 0.8742], ["Ag", "4i", 0.2934, 0, 0.4447], ["Ag", "4i", 0.4537, 0, 0.6797], ["In", "4i", 0.1432, 0, 0.2977], ["In", "4i", 0.3872, 0, 0.1131], ["Ga", "2c", 0, 0, 0.5]], "relaxed_in": "r²SCAN", "starting_structure": "a calculated one from the Alexandria database"}, "ground_state": {"method": "r²SCAN", "program": "dft", "energy_above_hull_meV_per_atom": 45, "magnetic_order": "none"}, "notes_on_the_results": {"notes": ["The plasma frequency is 6.70 eV along b, 5.14 at 6° from c and 4.56 at 6° from the normal to the bc plane, with a root mean square of 5.54. On their own k-mesh, these sums have 0.24 states per eV and atom at the Fermi level.", "The resistivity times λ is 12.6 × 10⁻¹⁶ Ω m² along b, 18.5 at 4° from the normal to the ab plane and 22.2 at 4° from a, with a harmonic mean of 16.8."]}, "run_times": {"this_property": ["r²SCAN single point with band energies, 16 runs (12 atoms, 196 k-points): from 12 s (bands at 95 k-points) to 75 s (bands at 320 k-points) on 16 vCPUs (Intel Xeon), summing to 11 min.", "BoltzTraP2, band interpolation and Boltzmann transport, 4 runs (12 atoms): from 6 s (6 bands, 95 irreducible k-points) to 19 s (7 bands, 1,876 irreducible k-points) on 4 vCPUs (AMD EPYC), summing to 43 s.", "BoltzTraP2, band interpolation and Boltzmann transport (12 atoms, 7 bands, 5,305 irreducible k-points): 59 s on 32 vCPUs (AMD EPYC).", "Together these used 3.4 vCPU-hours."]}}